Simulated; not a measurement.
{"formula": "AgCuAl2Se4", "space_group": "I-42m", "property": "point defect", "of": {"defect": "Cu on Al's site"}, "method": {"name": "HSE06 supercell at one k-point, with the atoms held where r²SCAN left them after a search in PBEsol, and corrected for its size", "program": "VASP 6.6.1, with our DFT code for the band gap and the permittivities, and pydefect 0.10.1 for the correction", "known_error": "This sort of defect wasn't checked systematically, but donors' levels deeper than 0.1 eV were 0.3 eV from measured ones on average, and anion vacancies' 0.5 eV."}, "notes": ["Charges from +2 to −4 were calculated, in a supercell of 48 atoms whose images lie 10.6 Å apart. There, at one mean-value k-point, away from Γ, VASP relaxed 20 defect structures with PBEsol, and then, with r²SCAN, the best at each charge that the defect held. A relaxation stops, often at its first step in the second functional, once it is predicted to gain under 4 meV more in the first or 8 meV in the second, and that gain is counted. One that runs out of steps may have up to 50 meV left. The size correction (after Kumagai and Oba) uses a static permittivity of 8.3 to 8.9 by axis.", "VASP then ran HSE06 on four of the defect's structures and on the perfect cell, with the atoms held. Those are the states that were stable in r²SCAN or might become so, with any other spin that lay lowest in PBEsol but that neither of the two could hold, and the hybrid hasn't tested any other charge. The valence-band top is the perfect cell's highest level, moved by r²SCAN's step from its k-point to the true top, and the gap of 1.7 eV is HSE06's by our DFT code.", "Where Cu has a partly filled d or f shell, its levels are less sure, since its structures and spins come from semilocal functionals, and a hybrid too can misplace such a shell.", "Each charge's spin was chosen at a k-point that splits degenerate levels, and in PBEsol unless another came close there, so a higher one may be the true one. Only the nearest neighbours are listed, so longer bonds may be left out.", "The remaining notes are on the crystal's structure and ground state.", "r²SCAN puts Cu's and Ag's filled d levels too high, so such a compound's gap is typically 0.6 to 1.1 eV too narrow, and can close."], "caution": "Some of these results are doubtful; see the notes after them.", "values": {"host_band_gap_eV": 1.75, "stable_charges": [0, -1, -2], "transition_levels": [{"charges": "0/-1", "above_valence_band_eV": null, "below_conduction_band_eV": null}, {"charges": "-1/-2", "above_valence_band_eV": 0.89, "below_conduction_band_eV": 0.86}]}, "structure": {"cell": {"a": 5.595, "c": 11.775}, "sites": [["Ag", "2a", 0, 0, 0], ["Cu", "2b", 0, 0, 0.5], ["Al", "4d", 0, 0.5, 0.25], ["Se", "8i", 0.2346, 0.2346, 0.368]], "relaxed_in": "r²SCAN", "starting_structure": "a calculated one from the Alexandria database"}, "ground_state": {"method": "r²SCAN", "program": "our DFT code", "energy_above_hull_meV_per_atom": 34, "magnetic_order": "none"}, "notes_on_the_results": {"notes": ["A carrier is widely spread in the hybrid. In so small a cell its exchange with itself and the size correction then make its level too deep, so that isn't settled. In our tests such acceptors came out 0.15 to 0.35 eV deeper than measured.", "As the Fermi level rises through the gap, the defect's charge goes from 0 to −1, then −2. (0/−1) isn't settled, and came out 0.39 eV above the valence-band top and 1.36 eV below the conduction-band bottom. (−1/−2) lies 0.89 eV above the valence-band top and 0.86 eV below the conduction-band bottom. No positive state was found to be stable in the gap (though the crossing (+1/0) lies only 0.07 eV inside the valence band).", "Counting from the valence-band top, the study from r²SCAN's energies, in the same gap, has (0/−1) at 0.15 eV; (−1/−2) at 1.29 eV. Not all of that study's levels are settled.", "At a charge of −2, it has 4 Se at 2.43 Å, where Al had 4 Se at 2.42 Å. At a charge of −1, with one unpaired electron, it has 4 Se at 2.42 Å, where Al had 4 Se at 2.42 Å. At a charge of 0, with two unpaired electrons, it has 4 Se at 2.42 Å, where Al had 4 Se at 2.42 Å.", "At a charge of 0 a carrier has a wide orbital, which in so small a cell gains up to 0.12 eV too much by exchange with itself, so it may be bound that much less."]}, "run_times": {"this_property": ["Our DFT code, r²SCAN single point (8 atoms, 75 k-points): 11 s on 4 vCPUs (Intel Xeon Platinum 8488C).", "Our DFT code, HSE06 single point (8 atoms, 75 k-points): 35 s on 16 vCPUs (Intel Xeon).", "Our DFT code, r²SCAN single point with band energies (8 atoms, 147 k-points, bands at 4 k-points): 12 s on 4 vCPUs (Intel Xeon).", "Our DFT code, r²SCAN DFPT Γ-point phonons, permittivity and Born charges with their ground state (8 atoms, 147 k-points, 8×8×8 k-mesh for the density and further k-points of its own for the field's response): 3.2 min on 4 vCPUs (Intel Xeon 6975P-C).", "pydefect, finite-size charge corrections, 24 runs: 2 to 3 s each on 4 vCPUs, summing to 58 s.", "Its runs, timed or not, include those on the perfect crystal, and the semilocal search for the defect's structures."]}}